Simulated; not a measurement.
{"formula": "KLaTe2", "space_group": "R-3m", "property": "point defect", "of": {"defect": "Zr on La's site"}, "method": {"name": "DD-RSH-CAM supercell at one k-point, with the atoms held where r²SCAN+rVV10 left them after a search in PBEsol, and corrected for its size", "program": "VASP 6.6.1, with our DFT code for the band gap and the permittivities, and pydefect 0.10.1 for the correction", "known_error": "Seventeen donors' levels were 0.19 eV from measured ones on average, but the six deeper than 0.1 eV were 0.4 off and the worst 1.7."}, "notes": ["Charges from +1 to −1 were calculated, in a supercell of 48 atoms whose images lie 12.7 Å apart. There, at one mean-value k-point, away from Γ, VASP relaxed eleven defect structures with PBEsol, and then, with r²SCAN+rVV10, the best at each charge that the defect held. A relaxation stops, often at its first step in the second functional, once it is predicted to gain under 4 meV more in the first or 8 meV in the second, and that gain is counted. One that runs out of steps may have up to 50 meV left. The size correction (after Kumagai and Oba) uses a static permittivity of 7.5 to 13.7 by axis.", "Only the nearest neighbours are listed, so longer bonds may be left out.", "The remaining notes are on the crystal's structure and ground state.", "The gap in r²SCAN+rVV10 is typically 20 to 30% too narrow, by our tests.", "With spin–orbit coupling a gap in r²SCAN+rVV10 is usually too narrow, so it needn't be nearer the real one than the gap without."], "caution": "Some of these results are doubtful; see the notes after them.", "structure": {"cell": {"a": 4.686, "c": 24.219}, "sites": [["K", "3a", 0, 0, 0], ["La", "3b", 0, 0, 0.5], ["Te", "6c", 0, 0, 0.2402]], "relaxed_in": "r²SCAN+rVV10", "starting_structure": "a measured one from the Crystallography Open Database"}, "values": {"host_band_gap_eV": 2.55, "stable_charges": [1, 0], "further_charges_may_be_stable": true, "transition_levels": [{"charges": "+1/0", "above_valence_band_eV": 1.89, "below_conduction_band_eV": 0.67}]}, "ground_state": {"method": "r²SCAN+rVV10", "program": "our DFT code", "energy_above_hull_meV_per_atom": 0, "magnetic_order": "none"}, "notes_on_the_results": {"notes": ["VASP then ran DD-RSH-CAM on four of the defect's structures and on the perfect cell, with the atoms held. Those are the states that were stable in r²SCAN or might become so, with any other spin that lay lowest in PBEsol but that neither of the two could hold, and the hybrid hasn't tested any other charge. The valence-band top is the perfect cell's highest level, moved by r²SCAN's step from its k-point to the true top, and the gap of 2.6 eV is DD-RSH-CAM's by our DFT code. These values leave out spin–orbit coupling, which narrows the ground state's gap by 0.25 eV. DD-RSH-CAM's share of exact exchange falls from 100% at short range to 18% at long range, which is the inverse of the crystal's electronic permittivity, and is half way between at 0.4 Å.", "As the Fermi level rises through the gap, the defect's charge goes from +1 to 0. (+1/0) lies 1.89 eV above the valence-band top and 0.67 eV below the conduction-band bottom. No negative state was found to be stable in the gap (but no starting structure put a second electron into the first one's distortion).", "Counting from the valence-band top, the study from r²SCAN+rVV10's energies, in HSE06's gap of 2.2 eV, has (+1/0) at 1.53 eV. That puts (+1/0) 0.67 eV below HSE06's conduction-band bottom. That study's energy at a charge of 0 isn't plain r²SCAN's, whose self-interaction tends to spread a carrier. The trapped electron's energy is taken from its orbital, as calculated in the same structure without that carrier.", "At a charge of +1, it has 6 Te at 2.97 Å, where La had 6 Te at 3.24 Å. At a charge of 0, with one unpaired electron and 88% of the atoms' spin on one Zr, it has 6 Te at 3.00 to 3.04 Å, where La had 6 Te at 3.24 Å.", "With self-interaction taken out, the study in r²SCAN traps an electron 0.67 eV from the conduction-band bottom, at a charge of 0. Methods can differ by half an eV or more on such a carrier, even on one structure.", "Where Zr has a partly filled d or f shell, its levels are less sure, since its structures and spins come from semilocal functionals, and a hybrid too can misplace such a shell. Much of the conduction-band bottom lies on La, whose 4f levels r²SCAN+rVV10 misplaces, so the defect's levels are less sure than usual."]}, "run_times": {"this_property": ["Our DFT code, r²SCAN DFPT permittivity and Born charges with their ground state (4 atoms, 108 k-points, further k-points of its own for the field's response): 37 s on 4 vCPUs (AMD EPYC).", "Our DFT code, RPA@r²SCAN dielectric matrix at one q-point with its ground state (4 atoms, 4 k-points, 640 empty bands, 150 eV screening cutoff): 5 s on 16 vCPUs (AMD EPYC).", "Our DFT code, DD-RSH-CAM single point (4 atoms, 64 k-points): 19 s on 16 vCPUs (AMD EPYC).", "Our DFT code, DD-RSH-CAM's screened stand-in single point with band energies (4 atoms, 64 k-points, bands at 1 k-point): 28 s on 16 vCPUs (AMD EPYC).", "Our DFT code, r²SCAN single point, 2 runs (4 atoms): 5 s (64 k-points) and 7 s (256 k-points) on 4 vCPUs (AMD EPYC).", "Our DFT code, r²SCAN single point with band energies, 2 runs (4 atoms, 64 k-points): 5 s (bands at 13 k-points) and 7 s (bands at 48 k-points) on 4 vCPUs (AMD EPYC).", "Our DFT code, HSE06 single point with band energies (4 atoms, 64 k-points, bands at 1 k-point): 24 s on 16 vCPUs (AMD EPYC).", "Our DFT code, r²SCAN single point with band energies (4 atoms, 108 k-points, bands at 4 k-points): 6 s on 4 vCPUs (AMD EPYC).", "Our DFT code, r²SCAN DFPT Γ-point phonons, permittivity and Born charges with their ground state (4 atoms, 108 k-points, further k-points of its own for the field's response): 29 s on 4 vCPUs (AMD EPYC).", "pydefect, finite-size charge corrections, 19 runs: 2 to 4 s each on 4 vCPUs, summing to 46 s.", "Its runs, timed or not, include those on the perfect crystal, and the semilocal search for the defect's structures."]}}